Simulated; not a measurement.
{"property": "binding energies and charge levels of a defect pair", "host": "wurtzite ZnO", "formula": "ZnO", "space_group": "P6_3mc", "defect": "Mg on a site of Zn next to Si on a site of Zn", "symbol": "Mg_Zn–Si_Zn", "method": "The defects' values and the gaps are calculated by DFT, and not measured. The main ones are the hybrid HSE06's, with PBE0's and r²SCAN's beside them where those were obtained. The program is the DFT code, a plane-wave PAW code, at 420 eV, with one mean-value k-point in each supercell. In every functional the cell is held at r²SCAN's lattice, and the host's sites and the distances between them are r²SCAN's. At each charge r²SCAN relaxed many starts in the small cell (sites, bonds made or broken, spins and random moves), and the best of those in the main cell. HSE06 then relaxed the best few at the charges that might be stable, with further starts where a carrier might settle on one atom. PBE0, whose gap is wider, relaxed HSE06's lowest states again. Charged cells have Kumagai and Oba's correction (Phys. Rev. B 89, 195205), by our own code, with the static permittivity. Band edges are the perfect crystal's in the same functional, a hybrid's from a coarse mesh plus r²SCAN's change to a fine one, and they aren't shifted to the measured gap. As a check of the size, r²SCAN's lowest structures were relaxed again in the large cell. There is no spin–orbit coupling, dispersion term or vibrational energy. Each run's spin is collinear and fixed. Open shells with no net spin were tried only on dangling bonds in a covalent crystal, or where some moments had turned over by themselves. Holes on separate anions were mostly tried only with parallel spins, so their net spin is undecided.", "known_error": "Against 60 measured levels of pairs, most of them in Si and none a deep one in an oxide, this method's HSE06 missed by 0.09 eV on average and by at most 0.42, so close levels or spins may be in the wrong order, and 14 of the 60 came out metastable or at or beyond a band's edge. Against 18 measured binding energies HSE06 missed by 0.21 eV on average and by at most 0.74, nearly always binding too strongly. Other functionals' values weren't checked against measurements. Levels in wide-gap oxides and nitrides are probably less sure, since they move with the share of exact exchange. The large cell moved about 95% of r²SCAN's levels and bindings by 0.09 eV or less, though it tends to move a layered host's further. Searching 61 defects again, with three times the random moves, found a lower state in HSE06 for 5 of them, by 0.2 to 0.5 eV, and at 7 of 183 stable charges.", "definitions": "The two parts are nearest neighbours of their kinds of site, and an interstitial lies beside its partner or on an atom beside it. A binding energy is the separate parts' energy less the pair's, so it's positive where they attract. At a fixed charge the parts share it in the cheapest way that their counted states allow, which may leave a hole (h⁺) or an electron (e⁻) to the crystal. At a given Fermi level each has its own stable charge, and electrons come and go at that level. A neutral defect is the lowest of its neutral state and its charged ones with their carriers given to the crystal, at the band's edge or self-trapped. Each charge has the lowest sites, shape and spin that were found for it, so a level may join states on unlike sites. Levels are thermodynamic. Stable charges, structures and unlabelled values are HSE06's. A level at or just beyond an edge is of a localised state, and may lie inside the real gap, above all where HSE06's is too narrow. Another functional's values are for the same charges, from its own valence band, and may lie outside its own gap. They're left out where no such state was obtained in it, or its lowest isn't counted. A state isn't counted if a carrier has over 30% of its weight spread on the far half of the atoms, so shallow, hydrogen-like levels are missing, and such a donor or acceptor shows as charged across the gap. Nor is one in which the host breaks down at an extreme charge, by joining its anions with more holes than the parts bring or by further atoms leaving their sites, though most that have a milder charge's shape do count, as do most pairs with v_O at +2. Such states weren't searched in full. A state's energy is its cell's less the perfect cell's, with its electrons exchanged at the valence band's top and no reservoir for its atoms. Its nearest atoms are in Å from its middle. An atom's moment is the spin in its share of the cell, which can be a neighbour's dangling bond's. A small v is a vacancy.", "notes_with_values_in_HSE06_unless_they_name_another_method": [], "band_gap_eV": {"HSE06": 2.53, "PBE0": 3.21, "r2SCAN": 1.24}, "binding_energies": {"at_fixed_charge": [{"reaction": "Mg_Zn(0) + Si_Zn(+2) → Mg_Zn–Si_Zn(+2)", "binding_eV": {"HSE06": -0.01, "PBE0": -0.01, "r2SCAN": -0.01, "r2SCAN_in_the_large_cell": 0.0}}], "by_fermi_level_in_HSE06": [{"fermi_level": "the valence band's top", "reaction": "Mg_Zn(0) + Si_Zn(+2) → Mg_Zn–Si_Zn(+2)", "binding_eV": {"HSE06": -0.01}}, {"fermi_level": "mid-gap", "reaction": "Mg_Zn(0) + Si_Zn(+2) → Mg_Zn–Si_Zn(+2)", "binding_eV": {"HSE06": -0.01}}, {"fermi_level": "the conduction band's bottom", "reaction": "Mg_Zn(0) + Si_Zn(+2) → Mg_Zn–Si_Zn(+2)", "binding_eV": {"HSE06": -0.01}}], "between_neutral_defects_in_HSE06": {"binding_eV": {"HSE06": -0.01}, "with_their_carriers_in_the_crystal": ["Mg_Zn–Si_Zn(+2)", "Si_Zn(+2)"]}, "further_apart_in_r2SCAN": {"charge": 2, "about": "Some pairings beyond nearest neighbours, on the nearest pair's kinds of site, each relaxed once at its spin, with no search. A negative energy means that it's bound more strongly.", "pairings": [{"sites_apart_Å": 4.56, "energy_above_the_nearest_pair_eV": {"r2SCAN": -0.04}}, {"sites_apart_Å": 4.56, "energy_above_the_nearest_pair_eV": {"r2SCAN": -0.03}}]}}, "stable_charges_in_HSE06": [2], "charge_transition_levels": [], "parts_alone": {"Mg_Zn": {"stable_charges_in_HSE06": [0], "charge_transition_levels": []}, "Si_Zn": {"stable_charges_in_HSE06": [2], "charge_transition_levels": []}}, "states": [{"method": "HSE06", "charge": 2, "stable_for_fermi_levels_eV": [0.0, 2.53], "net_spin_μB": 0, "structure": "One Mg lies on a 4-fold site of Zn, with 4 O at 1.94 to 2.06 Å. One Si lies on a 4-fold site of Zn, with 4 O at 1.66 Å. Those two atoms are 3.18 Å apart.", "energy_eV": {"HSE06": 4068.132}, "of_which_Kumagai_Oba_correction_eV": 0.664, "nearest_atoms": ["Mg 0.00 -0.94 1.28", "Si 0.00 0.94 -1.28", "O -1.36 1.72 -1.82", "O 1.36 1.72 -1.82", "O 0.00 -0.63 -1.81", "O 0.00 0.92 0.38", "O 1.60 -1.84 0.68", "O -1.60 -1.84 0.68", "O 0.00 -0.91 3.23"]}], "search": {"charges_tried": [0, 1, 2], "r2SCAN_relaxations_in_the_small_cell": 137, "r2SCAN_relaxations_in_the_main_cell": 3, "HSE06_relaxations": 1}, "host_crystal": {"lattice": "relaxed in r²SCAN", "primitive_cell_Å": ["3.2351 0.0000 0.0000", "-1.6176 2.8017 0.0000", "0.0000 0.0000 5.2112"], "atoms_Å": ["Zn 0.0000 1.8678 5.2096", "Zn 1.6176 0.9339 2.6040", "O 0.0000 1.8678 1.9767", "O 1.6176 0.9339 4.5823"], "static_permittivity_in_r2SCAN_xx_yy_zz": [8.8, 8.8, 9.7], "supercells": {"small": {"atoms": 72, "nearest_image_Å": 10}, "main": {"atoms": 140, "nearest_image_Å": 12.4, "matrix": [[2, 4, -1], [1, -3, -1], [-4, -3, -1]], "k_point": [0.23, -0.23, 0.25]}, "large": {"atoms": 280, "nearest_image_Å": 16}}}, "run_times": ["search of many r²SCAN relaxations, four at a time, in the small cell, 6 runs (72 atoms): 520 to 823 s each on 16 vCPUs (AMD EPYC).", "r²SCAN relaxation, in the main cell, 8 runs: 40 to 142 s each on 8 vCPUs (AMD EPYC).", "HSE06 band edges, in the primitive cell (4 atoms): 8 s on 32 vCPUs (AMD EPYC).", "r²SCAN band edges, in the primitive cell, 2 runs (4 atoms): 5 to 10 s each on 32 vCPUs (AMD EPYC).", "HSE06 relaxation, in the main cell, 2 runs: 5 to 6 s each on one H100.", "r²SCAN relaxation, in the large cell: 57 s on 32 vCPUs (AMD EPYC).", "r²SCAN relaxation, in the large cell: 6 s on one H100.", "PBE0 relaxation, in the main cell, 2 runs: 5 s each on one H100.", "PBE0 band edges, in the primitive cell (4 atoms): 7 s on 32 vCPUs (AMD EPYC)."]}